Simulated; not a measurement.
{"formula": "CuNiCoSe4", "space_group": "Imma", "property": "electric field gradients and quadrupole couplings", "method": {"name": "r²SCAN", "program": "our DFT code", "known_error": "In our tests on 74 crystals, none a known magnet or with a U, 83 quadrupole couplings lay typically 10% from the measured ones, but small ones can be far off, and in four salts with nearly degenerate d orbitals Fe's Mössbauer splittings were mostly 1.6 to 3 times too large."}, "notes": ["The gradients are for atoms at rest. Vzz is the tensor's principal value of largest size. A coupling is the size of eQVzz/h, for the isotope's tabulated quadrupole moment Q (Stone, IAEA, INDC(NDS)-0833, 2021). A site's number counts its element's sites in the structure's order.", "The gradient at Ni is less sure than the known error says. In our repeats of gradients over 0.3 × 10²¹ V/m² that passed our other checks, our DFT code's and VASP's sizes differed by over a quarter at 17 of 48 sites of Ni and 12 of 44 of Ir, against 4% of all others.", "The gradients are those of the magnetic state, whose order, uneven filling of the orbitals or slight distortion can give a site a gradient or an asymmetry that the structure's symmetry forbids. Where it makes a site's atoms differ, the largest is given. An NQR line leaves out the hyperfine field of that order, which would split it.", "The remaining notes are on the crystal's structure and ground state.", "Without a U, r²SCAN can turn an insulating sulfide or selenide with moments into a metal, as r²SCAN did GaV₄S₈ in our tests, though most such metals had no gap in HSE06 either."], "caution": "Some of these results are doubtful; see the notes after them.", "structure": {"cell": {"a": 7.039, "b": 7.138, "c": 9.982}, "sites": [["Cu", "4e", 0, 0.25, 0.6275], ["Ni", "4a", 0, 0, 0], ["Co", "4c", 0.25, 0.25, 0.25], ["Se", "8h", 0, 0.0265, 0.2401], ["Se", "8i", 0.2283, 0.25, 0.013]], "relaxed_in": "r²SCAN", "starting_structure": "a guess, made by putting other elements into another crystal's structure, and relaxing or resizing it with learned potentials"}, "values": {"sites": {"Cu": {"Vzz_1e21_V_per_m2": 0.54, "asymmetry": 0.63, "Vzz_axis": "along a", "isotope": "63Cu", "quadrupole_coupling_size_MHz": 2.89, "highest_NQR_line_MHz": 1.54}, "Ni": {"Vzz_1e21_V_per_m2": -2.15, "asymmetry": 0.22, "isotope": "61Ni", "quadrupole_coupling_size_MHz": 8.44, "highest_NQR_line_MHz": 4.25}, "Co": {"Vzz_1e21_V_per_m2": -2.4, "asymmetry": 0.18, "isotope": "59Co", "quadrupole_coupling_size_MHz": 24.3, "highest_NQR_line_MHz": 5.2}, "Se1": {"Vzz_1e21_V_per_m2": 6.66, "asymmetry": 0.07}, "Se2": {"Vzz_1e21_V_per_m2": -6.23, "asymmetry": 0.14}}}, "ground_state": {"method": "r²SCAN", "program": "our DFT code", "energy_above_hull_meV_per_atom": 0, "magnetic_order": "ferromagnetic"}, "notes_on_the_results": {"notes": ["By Löwdin's projections, Cu's d orbitals hold 9.71 electrons, and dxy + dx²−y² − (dxz + dyz)/2 − dz² is −0.01, with z along the axis of Vzz. These counts move charge from anions to cations, so they compare only between sites with like neighbours, and to about 0.03 electron. A positive imbalance makes Vzz more positive, but uneven p orbitals, which aren't counted, often outweigh it.", "At Ni, Co, Se1 and Se2, a coarser mesh of k-points may change the gradient by up to a quarter, or by 0.04 × 10²¹ V/m² where it is small.", "The remaining notes are on the crystal's structure and ground state.", "DFT often gives a metal weak moments that the real one lacks, so this one's may not be real."]}, "run_times": {"this_property": ["Our DFT code, r²SCAN single point with electric field gradients, 2 runs (14 atoms, spin-polarised): 61 s (7×7×7 k-mesh) and 2.2 min (9×9×9 k-mesh) on 16 vCPUs (AMD EPYC).", "Our DFT code, r²SCAN single point (14 atoms, 7×7×7 k-mesh, spin-polarised): 77 s on 16 vCPUs (AMD EPYC).", "Together these used 73 vCPU-minutes."]}}